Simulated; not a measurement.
{"formula": "Dy2SnS5", "space_group": "Pbam", "property": "lattice thermal conductivity", "of": {"temperature_K": 600}, "method": {"name": "the phonons' Boltzmann equation with three-phonon, four-phonon and isotope scattering, and wave-like tunnelling between branches, on forces from r²SCAN", "program": "Our DFT code, phono3py 4.13 and FourPhonon 1.3, with our own scripts for the force constants", "known_error": "In our test of r²SCAN near 300 K on 7 crystals with such strongly damped phonons, it was typically a factor of 1.4 from the measured value, and mostly too low."}, "notes": ["The crystal is taken as perfectly ordered, and any mixing of its elements on one kind of site, as in a solid solution, would usually lower the conductivity, and greatly if their masses differ widely.", "The conductivity is a mean over directions, for the perfect lattice as it is at 0 K, whether or not that survives to this temperature.", "The force constants were fitted to the forces in 86 randomly displaced supercells, with Born charges found by perturbation theory in our DFT code with r²SCAN.", "The strongest bonds set the cubic forces' share, which says little of a loosely held atom.", "The carriers' medians are weighted by the heat that each mode carries, and that of the free path needn't be the product of the other two. These medians follow whichever modes still carry the heat, so more scattering can raise them.", "Branches are counted from the lowest at each wavevector.", "The phonons' mesh has 455 wavevectors, and a listed mode's share of the heat is that of all its equivalent wavevectors together. The modes nearest Γ also stand for the longer waves that the mesh misses, so their shares, and those of the lowest frequencies, depend on the mesh.", "Tunnelling between branches is in the conductivity, and is left out of the shares of the heat and of the medians.", "The 4f levels of Dy, which scatter phonons and hold heat in a real crystal, are left out.", "Wavevectors q are in the reciprocal axes of the conventional cell.", "Our tests of these vibrations against measurement had no crystal with a partly filled 4f shell in the core.", "The values leave out spin–orbit coupling.", "The remaining notes are on the crystal's structure and ground state.", "Dy is calculated as trivalent, with its 4f electrons held in the core, so their moment and levels are left out. Its PAW file is pslibrary's, regenerated with an added f projector that was set by agreement with VASP.", "The ground state's values with spin–orbit coupling are our DFT code's without it, plus the changes that VASP finds in r²SCAN, since our DFT code can't add it with our PAW files that hold 4f electrons in the core."], "caution": "Some of these results are doubtful; see the notes after them.", "values": {"conductivity_W_per_m_K": 1.8, "conductivity_by_axis_W_per_m_K": {"a": 1.3, "b": 1.8, "c": 2.3}, "isotopically_pure_conductivity_W_per_m_K": 1.9, "conductivity_in_100_nm_grains_W_per_m_K": 1.5, "conductivity_by_axis_within_one_100_nm_grain_W_per_m_K": {"a": 1.1, "b": 1.4, "c": 1.9}, "frequency_below_which_heat_is_carried_in_100_nm_grains_cm-1": {"50%": 64, "90%": 181}, "percent_of_heat_by_the_lowest_three_branches_in_100_nm_grains": 48, "lattice_thermal_diffusivity_mm2_per_s": 0.95, "isochoric_heat_capacity_MJ_per_m3_K": 1.95, "heat_carriers": {"median_free_path_nm": 15, "median_speed_km_per_s": 2.5, "median_lifetime_ps": 5.6, "percent_of_heat_capacity_that_carries_half_the_heat": 0.83}, "frequency_below_which_heat_is_carried_cm-1": {"50%": 48, "90%": 147}, "percent_of_heat_by_frequency_cm-1": {"0 to 25": 12, "25 to 50": 39, "50 to 75": 16, "75 to 100": 10, "100 to 125": 8, "125 to 150": 5, "150 to 175": 2, "175 to 200": 1, "200 to 225": 1, "225 to 250": 1, "over 250": 4}, "percent_of_heat_by_branch": {"1": 17, "2": 21, "3": 20, "4": 4, "5": 4, "6": 2, "7 to 48": 32}, "modes_that_carry_the_most_heat": [{"branch": 3, "at": "q = (0, 1/5, 0)", "equivalent_wavevectors": 2, "frequency_cm-1": 30, "speed_km_per_s": 4.8, "lifetime_ps": 35, "percent_of_heat": 4.9}, {"branch": 3, "at": "q = (0, 0, 1/13)", "equivalent_wavevectors": 2, "frequency_cm-1": 36, "speed_km_per_s": 5.2, "lifetime_ps": 24, "percent_of_heat": 4.5}, {"branch": 2, "at": "q = (1/7, 1/5, 1/13)", "equivalent_wavevectors": 8, "frequency_cm-1": 31, "speed_km_per_s": 2.7, "lifetime_ps": 20, "percent_of_heat": 2.8}, {"branch": 2, "at": "q = (0, 1/5, 1/13)", "equivalent_wavevectors": 4, "frequency_cm-1": 26, "speed_km_per_s": 2.7, "lifetime_ps": 30, "percent_of_heat": 2.5}, {"branch": 3, "at": "q = (1/7, 1/5, 0)", "equivalent_wavevectors": 4, "frequency_cm-1": 40, "speed_km_per_s": 4.1, "lifetime_ps": 12, "percent_of_heat": 2.2}, {"branch": 3, "at": "q = (0, 1/5, 1/13)", "equivalent_wavevectors": 4, "frequency_cm-1": 47, "speed_km_per_s": 4.5, "lifetime_ps": 8.4, "percent_of_heat": 1.9}, {"branch": 2, "at": "q = (1/7, 0, 0)", "equivalent_wavevectors": 2, "frequency_cm-1": 17, "speed_km_per_s": 2.6, "lifetime_ps": 45, "percent_of_heat": 1.9}, {"branch": 1, "at": "q = (0, 1/5, 0)", "equivalent_wavevectors": 2, "frequency_cm-1": 17, "speed_km_per_s": 2.8, "lifetime_ps": 42, "percent_of_heat": 1.9}], "heat_capacity_weighted_anharmonic_linewidth_percent_of_frequency": 4.1, "cubic_forces_at_classical_thermal_displacements_percent_of_harmonic": 23, "four_phonon_percent_of_heat_carrying_phonons_scattering": 9, "tunnelling_percent_of_conductivity": 14}, "structure": {"cell": {"a": 7.737, "b": 11.321, "c": 3.794}, "sites": [["Dy", "4g", 0.0257, 0.3267, 0], ["Sn", "2b", 0, 0, 0.5], ["S", "2d", 0, 0.5, 0.5], ["S", "4g", 0.1681, 0.0978, 0], ["S", "4h", 0.1778, 0.806, 0.5]], "relaxed_in": "r²SCAN", "starting_structure": "a calculated one from the Materials Project"}, "ground_state": {"method": "r²SCAN", "program": "our DFT code", "energy_above_hull_meV_per_atom": 17, "magnetic_order_without_4f_moments": "none"}, "notes_on_the_results": {"notes": ["The conductivity would be 9% higher without four-phonon scattering, and unchanged in the relaxation-time approximation.", "Our own correction for the longest sound waves, which phono3py's mesh samples poorly, gives 13% of the conductivity.", "The grains' walls are taken to scatter every phonon. The conductivity in grains includes 0.26 W/(m K) of tunnelling, which was calculated again with the walls' scattering added to the modes' widths. The values by axis within one grain include tunnelling.", "Tunnelling isn't calculated again for the mean values without four-phonon scattering and with one isotope of each element, but is held at 0.26 W/(m K).", "By the fitted force constants, the lowest optical mode at Γ is 60 cm⁻¹, moving the atoms mostly along a, with 92% of its kinetic energy on Dy; and the lowest mode of the waves that double the cell, at q = (0, 1/2, 0), is 39 cm⁻¹, moving the atoms mostly along a, with 64% of its kinetic energy on Dy, 19% on S and 16% on Sn. Under 40 cm⁻¹ the fit can be off by tens of cm⁻¹, and can hide a weak instability. A mode can be low because its atoms are heavy, so these shares needn't show which atom is held most loosely.", "At 600 K its phonons are strongly damped. Heat then also shifts their frequencies, which is left out, and can change the value by a third or more.", "A separate calculation of its harmonic spectrum, by frozen waves, found no imaginary mode at its own wavevectors.", "The remaining notes are on the crystal's structure and ground state.", "At its size, the gap in r²SCAN is typically 20 to 40% too narrow, by our tests, and can be under half the real one."]}, "run_times": {"this_property": ["Drawing of randomly displaced supercells: 2 s on 4 vCPUs (AMD EPYC).", "Our DFT code, r²SCAN single point, 90 runs: from 8 s (48 atoms, 2×2×2 k-mesh) to 38 s (80 atoms, 12 k-points) on 16 vCPUs (AMD EPYC), summing to 28 min.", "Our DFT code, r²SCAN DFPT permittivity and Born charges with their ground state (16 atoms, 120 k-points, 672-point k-mesh for the field's response in a reduced basis): 5.5 min on 16 vCPUs (AMD EPYC).", "phono3py and FourPhonon, phonon Boltzmann transport with three-phonon scattering and randomly sampled four-phonon processes, after a fit of force constants to given forces (16 atoms, 455 three-phonon q-points): 2.8 min on 16 vCPUs (AMD EPYC).", "Together these used 9.7 vCPU-hours."]}}